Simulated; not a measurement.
{"formula": "C17H17FO2", "space_group": "P-1", "property": "refractive index and optical absorption", "method": {"name": "r²SCAN+rVV10 by independent particles, moved to HSE06's gap, without excitons, local fields, phonons or spin–orbit coupling", "program": "dft", "known_error": "In our tests on three crystals of molecules or rare-gas atoms the refractive index was 6 to 9% too high, partly because their relaxed cells are denser than the measured ones."}, "notes": ["Local fields, which are strong in a molecule or a molecular ion, would lower the index most along its bonds, and can halve the birefringence, though they hardly changed a carbonate's.", "The onsets rest on HSE06's gap, which is too narrow in such crystals, and leave out excitons, which lower a real edge and so take back much of that error, or reverse it. In our two tests, that gap lay 0.3 and 0.4 eV above the measured edge of absorption.", "Coordinates of k are in the reciprocal axes of the conventional cell.", "The remaining notes are on the crystal's structure and ground state.", "In a crystal of molecules, the gap in r²SCAN+rVV10 was typically 35 to 45% narrower than by G₀W₀ in our tests."], "values": {"refractive_index_at_long_wavelengths": 1.73, "electronic_permittivity": 3.01, "refractive_index_at_589_nm": 1.77, "refractive_index_at_589_nm_by_polarisation": {"at 29° from c": 1.6, "at 29° from a": 1.8, "at 4° from b": 1.9}, "birefringence_at_long_wavelengths": 0.259, "birefringence_at_589_nm": 0.302, "abbe_number": 23, "onset_of_direct_absorption_at_1_per_μm_eV": 3.74, "onset_above_band_gap_eV": 0.12, "onset_of_direct_absorption_at_10_per_μm_eV": 4.43, "direct_absorption_at_589_nm_per_μm": 0, "efficiency_of_an_ideal_solar_cell_0.5_μm_thick_by_direct_absorption_percent": 0.5}, "structure": {"cell": {"a": 8.239, "b": 8.444, "c": 10.626, "alpha": 71.43, "beta": 80.55, "gamma": 66.27}, "sites": [["C", "2i", 0.0075, 0.3039, 0.166], ["C", "2i", 0.0308, 0.6093, 0.1884], ["C", "2i", 0.0736, 0.7557, 0.2], ["C", "2i", 0.1321, 0.3778, 0.8439], ["C", "2i", 0.1377, 0.5339, 0.854], ["C", "2i", 0.1243, 0.8456, 0.4315], ["C", "2i", 0.1691, 0.2959, 0.1966], ["C", "2i", 0.181, 0.4503, 0.209], ["C", "2i", 0.2255, 0.5112, 0.4939], ["C", "2i", 0.2538, 0.6737, 0.3998], ["C", "2i", 0.2617, 0.6752, 0.2507], ["C", "2i", 0.3239, 0.3493, 0.4774], ["C", "2i", 0.3406, 0.4794, 0.2353], ["C", "2i", 0.3637, 0.8286, 0.0174], ["C", "2i", 0.366, 0.79, 0.1648], ["C", "2i", 0.4484, 0.3422, 0.3574], ["C", "2i", 0.4476, 0.8472, 0.6561], ["H", "2i", -0.0064, 0.1856, 0.1566], ["H", "2i", -0.0133, 0.8653, 0.4232], ["H", "2i", 0.1268, 0.5301, 0.5746], ["H", "2i", 0.1472, 0.9648, 0.3674], ["H", "2i", 0.1401, 0.8355, 0.5342], ["H", "2i", 0.248, 0.2536, 0.8583], ["H", "2i", 0.242, 0.9445, 0.9824], ["H", "2i", 0.2823, 0.1699, 0.2085], ["H", "2i", 0.3128, 0.2266, 0.5448], ["H", "2i", 0.3583, 0.718, -0.0115], ["H", "2i", 0.3884, 0.6624, 0.4119], ["H", "2i", 0.3623, 0.926, 0.5716], ["H", "2i", 0.3623, 0.8472, 0.7464], ["H", "2i", 0.4309, 0.474, 0.1477], ["H", "2i", 0.4766, 0.8633, 0.9683], ["H", "2i", 0.467, 0.0818, 0.3444], ["H", "2i", 0.4539, 0.603, 0.6349], ["O", "2i", 0.0216, 0.085, 0.8266], ["O", "2i", 0.4418, 0.8518, 0.2139], ["F", "2i", 0.2917, 0.5298, 0.8869]], "relaxed_in": "r²SCAN+rVV10", "starting_structure": "a measured one from the Crystallography Open Database"}, "ground_state": {"method": "r²SCAN+rVV10", "program": "dft", "energy_above_hull_meV_per_atom": 188, "magnetic_order": "none"}, "notes_on_the_results": {"notes": ["Every transition is moved up by 0.88 eV, which makes the least direct gap 3.64 eV, as in HSE06. The band gap in HSE06 is 3.62 eV, and without phonons nothing is absorbed between the two.", "The transition across r²SCAN+rVV10's least direct gap, at the zone-boundary point k = (0.5, 0.5, 0), is forbidden or nearly so: its Kane energy 2|p|²/m is under 0.01 eV. The first transition at that point whose mean Kane energy is 1 eV or more lies 1.06 eV higher.", "Some polarisation reaches 1 per μm at 3.64 eV, and at 4.24 eV all of them do, a spread of 0.60 eV. The first polarisation lies at 22° from c and the last at 18° from c, 39° apart.", "Up to 11 eV, the mean ε₂, smoothed by 0.1 eV, has 6 peaks, of which the lowest in energy and the most prominent are 2.7 at 4.6 eV, 1.6 at 5.4 eV, 2.3 at 6.7 eV and 1.6 at 8.3 eV.", "The remaining notes are on the crystal's structure and ground state.", "Its volume ends 7% smaller than in the measured structure from which it began. The calculation leaves out thermal and zero-point expansion."]}, "run_times": {"this_property": ["HSE06 single point with band energies (74 atoms, 18 k-points, bands at 8 k-points): 27 s on 32 vCPUs (AMD EPYC).", "r²SCAN+rVV10 single point with independent-particle optics (74 atoms, 36 k-points, 269 bands, k·p interpolation between the k-points): 3.1 min on 16 vCPUs (Intel Xeon).", "r²SCAN+rVV10 single point with independent-particle optics (74 atoms, 36 k-points, 1 k-point for the optics, 100 empty bands): 80 s on 16 vCPUs (Intel Xeon).", "Together these used 85 vCPU-minutes."]}}